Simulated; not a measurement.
{"formula": "YAu2Ga2", "space_group": "I4/mmm", "property": "plasma frequency and Fermi velocity", "method": {"name": "r²SCAN", "program": "The DFT code and BoltzTraP2 26.3.1", "known_error": "In our tests on 28 metals, its plasma frequencies missed the measured ones by 13% in the median and were mostly too high, most of all in the magnets Fe and FeSn, at 1.7 and 2.6 times the measured."}, "notes": ["BoltzTraP2 interpolated the bands from 525 irreducible k-points. The sums over the Fermi surface are at 300 K, without spin–orbit coupling. The plasma frequency is Drude's, unscreened. All electrons are taken to have one mean free path λ, which isn't calculated. Correlations that make electrons heavier are left out."], "structure": {"cell": {"a": 4.02, "c": 12.189}, "sites": [["Y", "2a", 0, 0, 0], ["Au", "4e", 0, 0, 0.3889], ["Ga", "4d", 0, 0.5, 0.25]], "relaxed_in": "r²SCAN", "starting_structure": "a calculated one from the Alexandria database"}, "values": {"plasma_frequency_eV": 6.0, "rms_fermi_velocity_1e5_m_per_s": 7.98, "resistivity_times_mean_free_path_1e-16_ohm_m2": 11.6, "lowest_plasma_frequency_eV": 4.86, "highest_plasma_frequency_eV": 6.5, "resistivity_times_mean_free_path_along_best_axis_1e-16_ohm_m2": 10.0, "resistivity_times_mean_free_path_along_worst_axis_1e-16_ohm_m2": 16.7}, "ground_state": {"method": "r²SCAN", "program": "dft", "energy_above_hull_meV_per_atom": 28, "magnetic_order": "none"}, "notes_on_the_results": {"notes": ["The plasma frequency is 6.50 eV in the ab plane and 4.86 along c, with a root mean square of 6.00. On their own k-mesh, these sums have 0.43 states per eV and atom at the Fermi level.", "The resistivity times λ is 10.0 × 10⁻¹⁶ Ω m² in the ab plane and 16.7 along c, with a harmonic mean of 11.6.", "The remaining notes are on the crystal's structure and ground state.", "The crystal lies 28 meV per atom above another structure of this formula, one from OQMD in space group P4/nmm."]}, "run_times": {"this_property": ["r²SCAN single point with band energies, 4 runs (5 atoms, 512 k-points): from 10 s (bands at 87 k-points) to 24 s (bands at 320 k-points) on 4 vCPUs, summing to 67 s.", "r²SCAN single point with band energies (5 atoms, 512 k-points, bands at 525 k-points): 10 s on 16 vCPUs (AMD EPYC).", "BoltzTraP2, band interpolation and Boltzmann transport, 3 runs (5 atoms, 4 bands): from 7 s (87 irreducible k-points) to 9 s (525 irreducible k-points) on 4 vCPUs (AMD EPYC), summing to 24 s.", "Together these used 8.7 vCPU-minutes."]}}